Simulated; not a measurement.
{"formula": "Ba3Au3Zn2", "space_group": "Cmcm", "property": "optical response and colour of a metal", "method": {"name": "r²SCAN", "program": "dft", "known_error": "In our tests on 21 metals, its reflectance near 633 nm missed the measured one by 4 percentage points in the median, but by 19 to 28 in copper, TiN and AuAl₂, and in an earlier test by 38 in VN."}, "notes": ["The spectrum is that of independent particles, without local fields or spin–orbit coupling. The free electrons' damping isn't calculated, but taken as 0.1 eV. The transitions between bands are smeared by 0.1 eV, and their lifetimes, which would smooth peaks and dips, are left out.", "A reflectance is a flat surface's at normal incidence, and the colour is that of its mirror reflection in daylight. They and ε are means over polarisations. The film is free-standing and has that mean ε, and the sunlight is AM1.5G. The sphere is far smaller than the wavelength, and a value for a range is a mean over photon energy.", "r²SCAN puts the filled d bands of Au too high, so any transitions from them begin too low, in a true metal by some tenths of an eV.", "The lowest plasmon is taken as the first energy at which ε₁ rises through zero with an ε₂ under 2, or under 5 if that zero is sharp. The strongest peak of energy loss can lie far higher."], "structure": {"cell": {"a": 4.625, "b": 12.026, "c": 17.039}, "sites": [["Ba", "4c", 0, 0.0824, 0.25], ["Ba", "8f", 0, 0.3741, 0.092], ["Au", "4c", 0, 0.7815, 0.25], ["Au", "8f", 0, 0.0924, 0.0559], ["Zn", "8f", 0, 0.334, 0.6134]], "relaxed_in": "r²SCAN", "starting_structure": "a calculated one from the Alexandria database"}, "values": {"unscreened_plasma_energy_of_free_electrons_eV": 2.55, "least_unscreened_plasma_energy_over_polarisations_eV": 2.25, "polarisation_of_plasmon_and_onset": "along a", "lowest_plasmon_eV": 7.42, "interband_onset_eV": null, "reflectance_percent": {"450 nm": 53, "550 nm": 60, "633 nm": 62, "650 nm": 62}, "permittivity_at_633_nm": {"ε1": -8.3, "ε2": 12}, "interband_ε2": {"0.5 eV": 67, "0.75 eV": 46, "1 eV": 34, "1.25 eV": 22, "1.5 eV": 19, "2 eV": 12, "3 eV": 4.6, "5 eV": 5.2}, "plasmonic_quality_−ε1/ε2_at_633_nm": 0.66, "colour_CIELAB": {"L*": 82, "a*": 0, "b*": 6, "C*": 6}, "sunlight_absorbed_by_an_opaque_piece_percent": 39, "daylight_through_a_10_nm_film_percent": 40, "width_of_hyperbolic_range_eV": 0.0, "absorption_of_a_small_sphere_in_water_um2_per_um3": {"400 to 700 nm": 37, "700 to 1350 nm": 6.4}, "mean_interband_ε2_from_800_to_2500_nm": 36}, "ground_state": {"method": "r²SCAN", "program": "dft", "energy_above_hull_meV_per_atom": 26, "magnetic_order": "none"}, "notes_on_the_results": {"notes": ["The free electrons' plasma energy is 2.55 eV (2.8 along a, 2.3 along b and 2.6 along c). The plasmon is given for light polarised along a, where the crystal conducts best. That polarisation's ε₁ first rises through zero at 3.63 eV, but with an ε₂ of 2.8 that is too damped to count as a plasmon. With such a loss a zero counts only if its width is under a fifth of its energy, and this one's width is 2.25 eV. The lowest zero that is sharp, or has little loss, is the plasmon at 7.42 eV. By axis, the lowest plasmons are: 7.42 eV (a zero at 3.63 eV is too damped) along a, 7.92 eV (a zero at 3.72 eV is too damped) along b and 7.48 eV (a zero at 3.33 eV is too damped) along c.", "Up to 8 eV, the mean ε₂ of the transitions between bands has a local peak of 5.5 at 4.8 eV. For light polarised along a, the ε₂ of the transitions between bands is already over 1 at 0.3 eV, the lowest energy that is looked at, so no onset is given. A clear window, in which it stays under 1 just above the plasmon, is looked for only where the plasmon lies under 5 eV.", "At 633 nm, by axis, ε is −13 + 14i along a, −4.8 + 12i along b and −6.9 + 11i along c. Depending on the polarisation, it reflects 70% along a, 55% along b and 60% along c, a contrast of 15 points.", "Between 0.5 and 5 eV, a small sphere of it in water absorbs with its most prominent peak at 3.12 eV, where its cross-section for each volume is 85 μm² per μm³ and ε is −2.8 + 2.6i for the polarisation that absorbs most. The sphere's plasmon needs ε₁ near −3.5 and a small ε₂.", "From 7.43 eV to 7.92 eV, ε₁ is negative for one polarisation and positive for another, and that is the widest of several such stretches. But to count as hyperbolic it has to be larger in size than ε₂ in both, and no such range is 0.05 eV wide. Within that stretch it comes nearest at 7.49 eV, where ε is 0.09 + 1.5i along a, −0.12 + 2.0i along b and 0.02 + 1.6i along c."]}, "run_times": {"this_property": ["r²SCAN single point with independent-particle optics (16 atoms, 180 k-points, 271 bands, k·p interpolation between the k-points): 54 s on 16 vCPUs (AMD EPYC)."]}}